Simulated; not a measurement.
{"formula": "CaIrZn", "space_group": "Imma", "property": "Bader charges", "method": {"name": "r²SCAN, with Bader's analysis of the density", "program": "our DFT code", "known_error": "In our tests on over 100 crystals, our DFT code's and VASP's mean charges of an element differed by 0.01 e in the median, and by about 0.3 e at most, in perchlorates, where our DFT code's match a calculation with all the electrons."}, "notes": ["A Bader charge is not an oxidation state: in a salt it's usually smaller, and in an alloy it also counts how the atoms share the space.", "Our own script averages the atoms' charges, and gives any maximum of the density on a bond between two like atoms of a non-metal or metalloid to those atoms.", "Electrons between the atoms, as in an electride, count as an atom's unless the density has a maximum there.", "The values leave out spin–orbit coupling."], "structure": {"cell": {"a": 5.238, "b": 5.608, "c": 7.283}, "sites": [["Ca", "4e", 0, 0.25, 0.6338], ["Ir", "4a", 0, 0, 0], ["Zn", "4c", 0.25, 0.25, 0.25]], "relaxed_in": "r²SCAN", "starting_structure": "a calculated one from the Alexandria database"}, "values": {"mean_charges_e": {"Ca": 1.32, "Ir": -1.31, "Zn": -0.01}, "mean_basin_volumes_Å3": {"Ca": 12.8, "Ir": 25.1, "Zn": 15.6}}, "ground_state": {"method": "r²SCAN", "program": "our DFT code", "energy_above_hull_meV_per_atom": 24, "magnetic_order": "none"}, "run_times": {"this_property": ["Our DFT code, r²SCAN single point with Bader charges (6 atoms, 800 k-points): 22 s on 4 vCPUs (AMD EPYC)."]}}